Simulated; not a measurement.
{"series": "Responses to fields and strains: Fluorite oxides with 2 Y on cation sites and 1 anion vacancy, in a cell of 32 formula units, as a (001) film at +2% strain", "what_changes": "the host", "about": "These values are gathered from the members' own records, and the series may have further members that aren't given here. A pair of members is compared in the methods that have both. The methods disagree on it if two put it in opposite orders, each by more than any stated margin, and it's otherwise too close to tell if one is within that margin. Signs are counted likewise. A percentage is null where the mean size is within the margin. Agreement between methods doesn't show that they're right.", "quantities": [{"quantity": "the polar phase's static permittivity normal to the film", "methods_and_checks": ["DFT, for one domain at 0 K, from structures that the learned potential PET-MAD proposed. Each functional has its own relaxations. Against measurements, the static permittivity of stress-free cells in r²SCAN+rVV10 had errors of −31 to +145% (8 values) in HfO2 and its alloys and −11 to +27% (6 values) in ZrO2 and its alloys."], "members": [{"member": "Hf0.5Zr0.5O2", "r²SCAN+rVV10": 26.4, "r²SCAN": 27.7, "PBEsol": 27.4, "LDA": 25.3}, {"member": "HfO2", "r²SCAN+rVV10": 24.0, "r²SCAN": 25.5, "PBEsol": 25.1, "LDA": 23.1}, {"member": "ZrO2", "r²SCAN+rVV10": 29.9, "r²SCAN": 31.2, "PBEsol": 30.6, "LDA": 28.2}], "agreement": {"margin": 0.3, "all methods": {"on_each_member's_sign": {"agree": 3, "disagree": 0}, "on_each_pair's_order": {"agree": 3, "disagree": 0}}, "r²SCAN against r²SCAN+rVV10": {"on_each_member's_sign": {"agree": 3, "disagree": 0}, "on_each_pair's_order": {"agree": 3, "disagree": 0}, "mean_difference": 1.37, "mean_absolute_difference_as_percent_of_the_mean_size": 5.1, "mean_absolute_difference_in_changes_between_members_as_percent_of_their_mean_size": 3.4}, "PBEsol against r²SCAN+rVV10": {"on_each_member's_sign": {"agree": 3, "disagree": 0}, "on_each_pair's_order": {"agree": 3, "disagree": 0}, "mean_difference": 0.933, "mean_absolute_difference_as_percent_of_the_mean_size": 3.5, "mean_absolute_difference_in_changes_between_members_as_percent_of_their_mean_size": 6.8}, "LDA against r²SCAN+rVV10": {"on_each_member's_sign": {"agree": 3, "disagree": 0}, "on_each_pair's_order": {"agree": 3, "disagree": 0}, "mean_difference": -1.23, "mean_absolute_difference_as_percent_of_the_mean_size": 4.6, "mean_absolute_difference_in_changes_between_members_as_percent_of_their_mean_size": 13.6}}}, {"quantity": "the polar phase's e33, in C/m²", "methods_and_checks": ["DFT, for one domain at 0 K, from structures that the learned potential PET-MAD proposed. Each functional has its own relaxations. Signs are for an axis along the polarisation, as counted from the fluorite structure. This quantity wasn't checked against measurements in HfO2 or ZrO2."], "members": [{"member": "Hf0.5Zr0.5O2", "r²SCAN+rVV10": -1.99, "r²SCAN": -1.93, "PBEsol": -1.9, "LDA": -2.01}, {"member": "HfO2", "r²SCAN+rVV10": -1.96, "r²SCAN": -2.02, "PBEsol": -1.89, "LDA": -1.92}, {"member": "ZrO2", "r²SCAN+rVV10": -2.08, "r²SCAN": -1.97, "PBEsol": -1.98, "LDA": -2.13}], "agreement": {"margin": 0.015, "all methods": {"on_each_member's_sign": {"agree": 3, "disagree": 0}, "on_each_pair's_order": {"agree": 1, "disagree": 2}}, "r²SCAN against r²SCAN+rVV10": {"on_each_member's_sign": {"agree": 3, "disagree": 0}, "on_each_pair's_order": {"agree": 1, "disagree": 2}, "mean_difference": 0.0367, "mean_absolute_difference_as_percent_of_the_mean_size": 3.8, "mean_absolute_difference_in_changes_between_members_as_percent_of_their_mean_size": 141.7}, "PBEsol against r²SCAN+rVV10": {"on_each_member's_sign": {"agree": 3, "disagree": 0}, "on_each_pair's_order": {"agree": 2, "disagree": 0, "too_close_to_tell": 1}, "mean_difference": 0.0867, "mean_absolute_difference_as_percent_of_the_mean_size": 4.3, "mean_absolute_difference_in_changes_between_members_as_percent_of_their_mean_size": 25.0}, "LDA against r²SCAN+rVV10": {"on_each_member's_sign": {"agree": 3, "disagree": 0}, "on_each_pair's_order": {"agree": 3, "disagree": 0}, "mean_difference": -0.01, "mean_absolute_difference_as_percent_of_the_mean_size": 1.8, "mean_absolute_difference_in_changes_between_members_as_percent_of_their_mean_size": 75.0}}}, {"quantity": "the polar phase's d33 with its plane clamped, in pm/V", "methods_and_checks": ["DFT, for one domain at 0 K, from structures that the learned potential PET-MAD proposed. Each functional has its own relaxations. Signs are for an axis along the polarisation, as counted from the fluorite structure. This quantity wasn't checked against measurements in HfO2 or ZrO2."], "members": [{"member": "Hf0.5Zr0.5O2", "r²SCAN+rVV10": -5.8, "r²SCAN": -5.63, "PBEsol": -5.76, "LDA": -5.88}, {"member": "HfO2", "r²SCAN+rVV10": -5.54, "r²SCAN": -5.79, "PBEsol": -5.58, "LDA": -5.44}, {"member": "ZrO2", "r²SCAN+rVV10": -6.21, "r²SCAN": -5.86, "PBEsol": -6.1, "LDA": -6.39}], "agreement": {"margin": 0.05, "all methods": {"on_each_member's_sign": {"agree": 3, "disagree": 0}, "on_each_pair's_order": {"agree": 2, "disagree": 1}}, "r²SCAN against r²SCAN+rVV10": {"on_each_member's_sign": {"agree": 3, "disagree": 0}, "on_each_pair's_order": {"agree": 2, "disagree": 1}, "mean_difference": 0.09, "mean_absolute_difference_as_percent_of_the_mean_size": 4.4, "mean_absolute_difference_in_changes_between_members_as_percent_of_their_mean_size": 89.6}, "PBEsol against r²SCAN+rVV10": {"on_each_member's_sign": {"agree": 3, "disagree": 0}, "on_each_pair's_order": {"agree": 3, "disagree": 0}, "mean_difference": 0.0367, "mean_absolute_difference_as_percent_of_the_mean_size": 1.1, "mean_absolute_difference_in_changes_between_members_as_percent_of_their_mean_size": 22.4}, "LDA against r²SCAN+rVV10": {"on_each_member's_sign": {"agree": 3, "disagree": 0}, "on_each_pair's_order": {"agree": 3, "disagree": 0}, "mean_difference": -0.0533, "mean_absolute_difference_as_percent_of_the_mean_size": 2.1, "mean_absolute_difference_in_changes_between_members_as_percent_of_their_mean_size": 41.8}}}, {"quantity": "the tetragonal phase's static permittivity normal to the film, with its fourfold axis in the film's plane", "methods_and_checks": ["DFT, for one domain at 0 K, from structures that the learned potential PET-MAD proposed. Each functional has its own relaxations. Against measurements, the static permittivity of stress-free cells in r²SCAN+rVV10 had errors of −31 to +145% (8 values) in HfO2 and its alloys and −11 to +27% (6 values) in ZrO2 and its alloys."], "members": [{"member": "Hf0.5Zr0.5O2", "note": "In every method the tetragonal cell has distorted with the cell's own period, and only 0% of the Hf and Zr that could have eight bonds keep them. That can halve its permittivity.", "r²SCAN+rVV10": 19.5, "r²SCAN": 19.8}, {"member": "HfO2", "note": "In every method the tetragonal cell has distorted with the cell's own period, and only 4 to 11% of the Hf and Zr that could have eight bonds keep them. That can halve its permittivity.", "r²SCAN+rVV10": 26.8, "r²SCAN": 27.3, "PBEsol": 28.1, "LDA": 27.1}, {"member": "ZrO2", "note": "In every method the tetragonal cell has distorted with the cell's own period, and only 8 to 23% of the Hf and Zr that could have eight bonds keep them. That can halve its permittivity.", "r²SCAN+rVV10": 34.8, "r²SCAN": 32.5, "PBEsol": 32.7, "LDA": 36.5}], "agreement": {"margin": 0.3, "all methods": {"on_each_member's_sign": {"agree": 3, "disagree": 0}, "on_each_pair's_order": {"agree": 3, "disagree": 0}}, "r²SCAN against r²SCAN+rVV10": {"on_each_member's_sign": {"agree": 3, "disagree": 0}, "on_each_pair's_order": {"agree": 3, "disagree": 0}, "mean_difference": -0.5, "mean_absolute_difference_as_percent_of_the_mean_size": 3.8, "mean_absolute_difference_in_changes_between_members_as_percent_of_their_mean_size": 18.3}, "PBEsol against r²SCAN+rVV10": {"on_each_member's_sign": {"agree": 2, "disagree": 0}, "on_each_pair's_order": {"agree": 1, "disagree": 0}, "mean_difference": -0.4, "mean_absolute_difference_as_percent_of_the_mean_size": 5.5, "mean_absolute_difference_in_changes_between_members_as_percent_of_their_mean_size": 42.5}, "LDA against r²SCAN+rVV10": {"on_each_member's_sign": {"agree": 2, "disagree": 0}, "on_each_pair's_order": {"agree": 1, "disagree": 0}, "mean_difference": 1.0, "mean_absolute_difference_as_percent_of_the_mean_size": 3.2, "mean_absolute_difference_in_changes_between_members_as_percent_of_their_mean_size": 17.5}}}, {"quantity": "the monoclinic phase's static permittivity normal to the film, with its long axis (when stress-free) in the film's plane and its twofold axis in the film's plane", "methods_and_checks": ["DFT, for one domain at 0 K, from structures that the learned potential PET-MAD proposed. Each functional has its own relaxations. Against measurements, the static permittivity of stress-free cells in r²SCAN+rVV10 had errors of −31 to +145% (8 values) in HfO2 and its alloys and −11 to +27% (6 values) in ZrO2 and its alloys."], "members": [{"member": "Hf0.5Zr0.5O2", "r²SCAN+rVV10": 20.2, "r²SCAN": 20.6, "PBEsol": 21.3, "LDA": 20.2}, {"member": "HfO2", "r²SCAN+rVV10": 19.3, "r²SCAN": 19.7, "PBEsol": 20.4, "LDA": 19.5}, {"member": "ZrO2", "r²SCAN+rVV10": 21.5, "r²SCAN": 21.9, "PBEsol": 22.5, "LDA": 21.2}], "agreement": {"margin": 0.2, "all methods": {"on_each_member's_sign": {"agree": 3, "disagree": 0}, "on_each_pair's_order": {"agree": 3, "disagree": 0}}, "r²SCAN against r²SCAN+rVV10": {"on_each_member's_sign": {"agree": 3, "disagree": 0}, "on_each_pair's_order": {"agree": 3, "disagree": 0}, "mean_difference": 0.4, "mean_absolute_difference_as_percent_of_the_mean_size": 2.0, "mean_absolute_difference_in_changes_between_members_as_percent_of_their_mean_size": 0.0}, "PBEsol against r²SCAN+rVV10": {"on_each_member's_sign": {"agree": 3, "disagree": 0}, "on_each_pair's_order": {"agree": 3, "disagree": 0}, "mean_difference": 1.07, "mean_absolute_difference_as_percent_of_the_mean_size": 5.2, "mean_absolute_difference_in_changes_between_members_as_percent_of_their_mean_size": 4.5}, "LDA against r²SCAN+rVV10": {"on_each_member's_sign": {"agree": 3, "disagree": 0}, "on_each_pair's_order": {"agree": 3, "disagree": 0}, "mean_difference": -0.0333, "mean_absolute_difference_as_percent_of_the_mean_size": 0.8, "mean_absolute_difference_in_changes_between_members_as_percent_of_their_mean_size": 22.7}}}]}